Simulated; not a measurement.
{"formula": "Pd4Au4In", "space_group": "I4/mmm", "property": "plasma frequency and Fermi velocity", "method": {"name": "r²SCAN", "program": "The DFT code and BoltzTraP2 26.3.1", "known_error": "In our tests on 28 metals, its plasma frequencies missed the measured ones by 13% in the median and were mostly too high, most of all in the magnets Fe and FeSn, at 1.7 and 2.6 times the measured."}, "notes": ["BoltzTraP2 interpolated the bands from 357 irreducible k-points. The sums over the Fermi surface are at 300 K, without spin–orbit coupling. The plasma frequency is Drude's, unscreened. All electrons are taken to have one mean free path λ, which isn't calculated. Correlations that make electrons heavier are left out."], "values": {"plasma_frequency_eV": 6.73, "rms_fermi_velocity_1e5_m_per_s": 8.98, "resistivity_times_mean_free_path_1e-16_ohm_m2": 10.3, "lowest_plasma_frequency_eV": 6.55, "highest_plasma_frequency_eV": 7.07, "resistivity_times_mean_free_path_along_best_axis_1e-16_ohm_m2": 10.0, "resistivity_times_mean_free_path_along_worst_axis_1e-16_ohm_m2": 10.4}, "structure": {"cell": {"a": 8.713, "c": 3.917}, "sites": [["Pd", "8h", 0.3351, 0.3351, 0], ["Au", "8i", 0.3312, 0, 0], ["In", "2a", 0, 0, 0]], "relaxed_in": "r²SCAN", "starting_structure": "a calculated one from the Alexandria database"}, "ground_state": {"method": "r²SCAN", "program": "dft", "energy_above_hull_meV_per_atom": 19, "magnetic_order": "none"}, "notes_on_the_results": {"notes": ["The plasma frequency is 6.55 eV in the ab plane and 7.07 along c, with a root mean square of 6.73. On their own k-mesh, these sums have 0.35 states per eV and atom at the Fermi level.", "The resistivity times λ is 10.4 × 10⁻¹⁶ Ω m² in the ab plane and 10.0 along c, with a harmonic mean of 10.3."]}, "run_times": {"this_property": ["r²SCAN single point with band energies (9 atoms, 320 k-points, bands at 78 k-points): 21 s on 4 vCPUs (AMD EPYC).", "r²SCAN single point with band energies, 4 runs (9 atoms, 320 k-points): from 10 s (bands at 150 k-points) to 18 s (bands at 320 k-points) on 16 vCPUs (AMD EPYC), summing to 55 s.", "BoltzTraP2, band interpolation and Boltzmann transport, 3 runs (9 atoms, 4 bands): from 11 s (78 irreducible k-points) to 13 s (150 irreducible k-points) on 4 vCPUs (Intel Xeon), summing to 35 s.", "Together these used 18 vCPU-minutes."]}}